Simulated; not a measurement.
{"formula": "Mg4In10Ga", "space_group": "I4/m", "property": "electric field gradients and quadrupole couplings", "method": {"name": "r²SCAN", "program": "dft", "known_error": "In our tests on 74 crystals, 83 quadrupole couplings of various elements lay typically 10% from the measured ones, and within 25% four times in five, though small ones can be far off."}, "notes": ["The gradients are for atoms at rest. Vzz is the tensor's principal value of largest size. A coupling is the size of eQVzz/h, for the isotope's tabulated quadrupole moment Q (Stone, IAEA, INDC(NDS)-0833, 2021). A site's number counts its element's sites in the structure's order.", "Spin–orbit coupling is left out, which can move the gradients at and beside In. In our tests it moved some heavy elements' by next to nothing, and Bi's in Bi₂Se₃ by over half.", "At Mg, In1 and In2, a coarser mesh of k-points may change the gradient by up to a quarter, or by 0.04 × 10²¹ V/m² where it is small."], "caution": "Some of these results are doubtful; see the notes after them.", "values": {"sites": {"Mg": {"Vzz_1e21_V_per_m2": 0.77, "asymmetry": 0.61, "isotope": "25Mg", "quadrupole_coupling_size_MHz": 3.72, "highest_NQR_line_MHz": 1.05}, "In1": {"Vzz_1e21_V_per_m2": 8.13, "asymmetry": 0.0, "isotope": "115In", "quadrupole_coupling_size_MHz": 152, "highest_NQR_line_MHz": 25.3}, "In2": {"Vzz_1e21_V_per_m2": -5.39, "asymmetry": 0.57, "isotope": "115In", "quadrupole_coupling_size_MHz": 101, "highest_NQR_line_MHz": 16.3}, "Ga": {"Vzz_1e21_V_per_m2": 0.17, "asymmetry": 0.0, "Vzz_axis": "along c", "isotope": "69Ga", "quadrupole_coupling_size_MHz": 0.722, "highest_NQR_line_MHz": 0.361}}}, "structure": {"cell": {"a": 10.089, "c": 7.728}, "sites": [["Mg", "8h", 0.2539, 0.4259, 0], ["In", "4d", 0, 0.5, 0.25], ["In", "16i", 0.1048, 0.2133, 0.2014], ["Ga", "2a", 0, 0, 0]], "relaxed_in": "r²SCAN", "starting_structure": "a calculated one from the Alexandria database"}, "ground_state": {"method": "r²SCAN", "program": "dft", "energy_above_hull_meV_per_atom": 83, "magnetic_order": "none"}, "notes_on_the_results": {"notes": ["At Ga, a coarser mesh of k-points changes the gradient by 6%.", "By Löwdin's projections, Ga's p orbital along the axis of Vzz holds 0.73 electrons, and the two across it 0.74 each on average. These counts move charge from anions to cations, so they compare only between sites with like neighbours, and to about 0.03 electron. In our tests an imbalance of under 0.2 electron followed the gradient poorly."]}, "run_times": {"this_property": ["r²SCAN single point with electric field gradients, 2 runs (15 atoms): 6 s (256 k-points) and 25 s (500 k-points) on 16 vCPUs.", "r²SCAN single point (15 atoms, 256 k-points): 15 s on 16 vCPUs (Intel Xeon).", "Together these used 12 vCPU-minutes."]}}